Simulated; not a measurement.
{"formula": "Ti3AlN", "space_group": "Cmcm", "property": "surface energy and work function", "of": {"face": "(0 1 0)", "termination": "half a plane of Al, with 2 Ti at 1.32 Å beneath it as cut"}, "method": {"name": "r²SCAN on a slab", "program": "dft", "known_error": "In our r²SCAN tests, work functions were 0.2 eV too low on average and up to 0.7 (37 faces of 16 crystals), and five elements' mean surface energies within 21% of measurement; compounds' are untested."}, "notes": ["The surface stress is rough: in our test on one face of a metal, it went from 0.8 to 1.9 N/m with the mesh and the thickness.", "The cut leaves half of one plane on each side, and a face that ends in a whole plane can have very different values.", "The cut breaks 38.9 Ti–Al (2.73 to 3.09 Å) and 15.5 Ti–Ti (3.14 Å) bonds per nm², for the two new faces together.", "The slab is bare and stoichiometric. A learned potential (PET-OMat) chose its cut and starting positions, from which r²SCAN relaxed it. A reconstruction may have been missed, and no other thickness was tried."], "values": {"surface_energy_J_per_m2": 2.27, "work_function_eV": 4.01, "tensile_surface_stress_averaged_over_directions_N_per_m": 3.2, "outer_atoms_move_out_from_slab_middle_A": {"Al": -0.04}}, "structure": {"cell": {"a": 3.057, "b": 10.737, "c": 8.417}, "sites": [["Ti", "4c", 0, 0.036, 0.25], ["Ti", "8f", 0, 0.3749, 0.0353], ["Al", "4c", 0, 0.7482, 0.25], ["N", "4a", 0, 0, 0]], "relaxed_in": "r²SCAN", "starting_structure": "a calculated one from the Alexandria database", "slab": {"atoms": 30, "thickness_A": 16.1, "surface_cell": {"a": 3.06, "b": 8.42, "gamma": 90.0}}}, "ground_state": {"method": "r²SCAN", "program": "dft", "energy_above_hull_meV_per_atom": 0, "magnetic_order": "none"}, "notes_on_the_results": {"notes": ["Another cut of this face gives 2.32 J/m²."]}, "run_times": {"this_property": ["The learned potential PET-OMat, first guess at the structure, which DFT may not use (10 atoms): 10 s on 4 vCPUs (AMD EPYC).", "The learned potential PET-OMat, screening and relaxations of candidate slabs, 3 runs (at most 112 atoms): from 28 s (1 face) to 2.3 min (14 faces) on 16 vCPUs, summing to 3.4 min.", "r²SCAN relaxation in a fixed cell, 4 runs (cell with vacuum): from 28 s (30 atoms, 60 k-points, 5 steps) to 87 s (50 atoms, 30 k-points, 5 steps) on 16 vCPUs, summing to 3.3 min.", "r²SCAN single point, 7 runs: from 23 s (10 atoms, 1,568 k-points) to 52 s (50 atoms, 56 k-points, cell with vacuum) on 16 vCPUs, summing to 4.1 min.", "Together these used 2.9 vCPU-hours.", "These runs were for 4 cuts of its faces together."]}}